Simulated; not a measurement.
{"formula": "Ag3PSe4", "space_group": "Pmn2_1", "property": "point defect", "of": {"defect": "N on Se's site", "site": ["Se", "2a", 0, 0.8105, 0.0744]}, "method": {"name": "r²SCAN supercell at one k-point, searched from several starting structures in PBEsol, corrected for its size, and set against HSE06's band edges", "program": "VASP 6.6.1, with our DFT code for the band edges and the permittivity, and pydefect 0.10.1 for the correction", "known_error": "Twenty-four acceptors' levels were 0.26 eV from measured ones on average, and mostly too deep; formation energies were 0.5 eV off for Schottky and Frenkel pairs, nearly all in halides, and a like calculation of neutral oxygen vacancies was 0.8 eV off."}, "notes": ["Charges from +1 to −1 were calculated, in a supercell of 48 atoms whose images lie 9.9 Å apart. There, at one mean-value k-point, away from Γ, VASP relaxed nine defect structures with PBEsol, and then, with r²SCAN, the best at each charge that the defect held. A relaxation stops, often at its first step in the second functional, once it is predicted to gain under 4 meV more in the first or 8 meV in the second, and that gain is counted. One that runs out of steps may have up to 50 meV left. The size correction (after Kumagai and Oba) uses a static permittivity of 10.7 to 11.8 by axis. Of three sites it is on the one that is lowest at a charge of −1, by 0.02 and 0.11 eV in PBEsol. Its other charges were started only there, and on another site its levels may differ.", "N₂ is taken as no richer than at 1000 K and 1 bar, and all else is at 0 K.", "Only the nearest neighbours are listed, so longer bonds may be left out.", "The remaining notes are on the crystal's structure and ground state.", "r²SCAN puts Cu's and Ag's filled d levels too high, so such a compound's gap is typically 0.6 to 1.1 eV too narrow, and can close."], "caution": "Some of these results are doubtful; see the notes after them.", "values": {"host_band_gap_eV": 1.41, "stable_charges": [0, -1], "further_charges_may_be_stable": true, "transition_levels": [{"charges": "0/-1", "above_valence_band_eV": null, "below_conduction_band_eV": null}], "formation_energy_with_fermi_level_at_valence_band_top_eV": {"0": null, "-1": 3.06}, "formation_energy_with_fermi_level_in_mid_gap_eV": 2.36, "growth_for_these_energies": {"favours_the_defect": "most", "chemical_potentials_from_elements_at_0_K_eV": {"N": -1.03, "Se": 0.0}, "in_equilibrium_with": ["N₂ gas at 1000 K and 1 bar", "solid Ag₂PSe₃ from the Materials Project", "solid Ag₇PSe₆ from the Materials Project"]}, "unpaired_electrons": {"0": 1, "-1": 0}}, "structure": {"cell": {"a": 7.959, "b": 7.343, "c": 6.674}, "sites": [["Ag", "2a", 0, 0.1622, 0], ["Ag", "4b", 0.2045, 0.2793, 0.3778], ["P", "2a", 0, 0.7984, 0.4077], ["Se", "2a", 0, 0.0645, 0.5694], ["Se", "2a", 0, 0.8105, 0.0744], ["Se", "4b", 0.2252, 0.6372, 0.5032]], "relaxed_in": "r²SCAN", "starting_structure": "a calculated one from the Materials Project"}, "ground_state": {"method": "r²SCAN", "program": "our DFT code", "energy_above_hull_meV_per_atom": 2, "magnetic_order": "none"}, "notes_on_the_results": {"notes": ["Aligned by the mean electrostatic potential, HSE06's valence-band top lies 0.38 eV below r²SCAN's, and its conduction-band bottom 0.21 eV above r²SCAN's, whose gap is 0.82 eV with the supercell's settings. Unless it is said below, a deep level stays put while those edges move, so its depth changes by that edge's shift.", "At a charge of 0 the hole has a wide orbital made of the band's own states, so that hole's energy is counted from the valence-band top, and moves with it from r²SCAN to HSE06. It isn't clear whether one of its orbitals shifts with a band edge from r²SCAN to HSE06, which leaves its acceptor level (between 0.02 and 0.39 eV above the valence-band top) unsettled.", "At a charge of −1, it has 1 P at 1.55 Å and 3 Ag at 2.22 to 2.28 Å, where Se had 1 P at 2.23 Å and 3 Ag at 2.63 to 2.77 Å, and lies 0.5 Å off the site, and 2 Ag atoms have moved 0.8 to 0.9 Å towards the defect's site. At a charge of 0, with one unpaired electron and 41% of the atoms' spin on one N, two Ag and one Se, it has 1 P at 1.57 Å and 3 Ag at 2.18 to 2.32 Å, where Se had 1 P at 2.23 Å and 3 Ag at 2.63 to 2.77 Å, and lies 0.5 Å off the site, and 2 Ag atoms have moved 0.9 to 1.0 Å towards the defect's site.", "These energies put the crystal 2 meV per atom above its competing phases of other formulas, which is within the functional's error, so it is taken as level with them, which narrows the chemical potentials' range or fixes them.", "At a charge of +1 at least one starting structure didn't settle, or rearranged the whole cell, and is left out.", "These further numbers aren't settled. At a charge of 0 the search for a trapped hole found one that is bound by 0.28 eV, but only 17% of it lies on its leading atom. The distortion that traps the hole costs 0.20 eV, so that its light would peak at 0.92 eV.", "These numbers aren't settled, and are only for information. With the Fermi level at the valence-band top, the formation energy came out at 3.05 eV at a charge of 0. Counted from the valence-band top, the runs put the level (0/−1) at 0.02 eV.", "With the Fermi level at the valence-band top, the formation energy is 3.30 eV at a charge of +1. By these runs that charge is never stable, and in a larger cell the defect may not keep it.", "The remaining notes are on the crystal's structure and ground state.", "The crystal's relaxation moved far from the starting structure."]}, "run_times": {"this_property": ["Our DFT code, r²SCAN single point (16 atoms, 36 k-points): 24 s on 4 vCPUs (AMD EPYC).", "Our DFT code, HSE06 single point with band energies (16 atoms, 54 k-points, bands at 1 k-point): 6.0 min on 16 vCPUs (Intel Xeon).", "Our DFT code, r²SCAN single point with band energies (16 atoms, 54 k-points, bands at 4 k-points): 28 s on 4 vCPUs (AMD EPYC).", "Our DFT code, r²SCAN DFPT Γ-point phonons, permittivity and Born charges with their ground state (16 atoms, 72 k-points, 252-point k-mesh for the density and further k-points of its own for the field's response): 6.7 min on 16 vCPUs (Intel Xeon).", "pydefect, finite-size charge corrections, 11 runs: 1 to 4 s each on 4 vCPUs, summing to 25 s.", "Its runs, timed or not, include those on the perfect crystal, and any on an element, but not those behind its hull of competing phases."]}}